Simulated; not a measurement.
{"formula": "Cu2O", "space_group": "Cmcm", "property": "Bader charges", "method": {"name": "r²SCAN, with Bader's analysis of the density", "program": "our DFT code", "known_error": "In our tests on over 100 crystals, our DFT code's and VASP's mean charges of an element differed by 0.01 e in the median, and by about 0.3 e at most, in perchlorates, where our DFT code's match a calculation with all the electrons."}, "notes": ["A Bader charge is not an oxidation state: in a salt it's usually smaller, and in an alloy it also counts how the atoms share the space.", "Our own script averages the atoms' charges, and gives any maximum of the density on a bond between two like atoms of a non-metal or metalloid to those atoms.", "The remaining notes are on the crystal's structure and ground state.", "r²SCAN binds monovalent Cu in oxides too weakly against divalent Cu and the metal, by about 0.1 eV for each Cu atom in our test against measurement. So it makes Cu₂O unstable against CuO and Cu, though the real one is stable.", "r²SCAN puts Cu's and Ag's filled d levels too high, so such a compound's gap is typically 0.8 to 1.5 eV too narrow, and can close."], "caution": "The crystal's structure or ground state is in some doubt; see the notes after the results.", "structure": {"cell": {"a": 3.692, "b": 7.215, "c": 5.888}, "sites": [["Cu", "4a", 0, 0, 0], ["Cu", "4c", 0, 0.311, 0.25], ["O", "4c", 0, 0.8437, 0.25]], "relaxed_in": "r²SCAN", "starting_structure": "a calculated one from the Open Quantum Materials Database"}, "values": {"mean_charges_e": {"Cu": 0.57, "O": -1.13}, "mean_basin_volumes_Å3": {"Cu": 14.1, "O": 11.0}}, "ground_state": {"method": "r²SCAN", "program": "our DFT code", "energy_above_hull_meV_per_atom": 120, "magnetic_order": "none"}, "notes_on_the_results": {"notes": ["The remaining notes are on the crystal's structure and ground state.", "Another structure of this formula, a measured one (COD 9007497) in space group Pn-3m, lies 93 meV per atom below the crystal."]}, "run_times": {"this_property": ["Our DFT code, r²SCAN single point with Bader charges (6 atoms, 480 k-points): 13 s on 4 vCPUs (AMD EPYC)."]}}